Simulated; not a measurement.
{"formula": "C22H38F6MnN8O4P", "space_group": "P-1", "property": "orbital make-up of the electronic states", "method": {"name": "r²SCAN+rVV10, with Löwdin's projections of the states", "program": "our DFT code", "known_error": "In our tests on 61 crystals, our DFT code and VASP agreed within 0.05 eV on a centre and 1 point on a share nine times in ten, but another choice of orbitals often changes a share by 10 to 60% of itself, and typically moves a centre by 0.1 eV, or by 0.3 for an early metal's d and 0.7 for a metal's p."}, "notes": ["Our DFT code projects the states on free atoms' orbitals, made orthogonal by Löwdin's method, and our own script averages over energy, so counts and shares are approximate.", "The remaining notes are on the crystal's structure and ground state.", "Without a U, the gap in r²SCAN+rVV10 of a compound with moments on an open d shell can be several times too narrow.", "r²SCAN+rVV10 can choose the wrong magnetic order, or give one to a crystal that really has none."], "caution": "The crystal's structure or ground state is in some doubt; see the notes after the results.", "values": {"filled_shells": null, "shares_of_the_band_edges_percent": null}, "structure": {"cell": {"a": 7.18, "b": 7.731, "c": 13.219, "alpha": 76.33, "beta": 77.8, "gamma": 81.37}, "sites": [["N", "2i", 0.1434, 0.784, 0.1755], ["N", "2i", 0.2119, 0.1157, 0.0253], ["N", "2i", 0.337, 0.8317, 0.2721], ["N", "2i", 0.4624, 0.136, 0.0975], ["H", "2i", 0.0311, 0.1026, 0.6339], ["H", "2i", 0.0377, 0.2957, 0.5319], ["H", "2i", 0.0504, 0.8063, 0.7741], ["H", "2i", 0.0765, 0.5355, 0.6302], ["H", "2i", 0.1103, 0.4743, 0.7624], ["H", "2i", 0.1212, 0.862, 0.4605], ["H", "2i", 0.1713, 0.3136, 0.6817], ["H", "2i", 0.1333, 0.6637, 0.8862], ["H", "2i", 0.2164, 0.4442, 0.1564], ["H", "2i", 0.2489, 0.3413, 0.8975], ["H", "2i", 0.2528, 0.4462, 0.4568], ["H", "2i", 0.2626, 0.3485, 0.2855], ["H", "2i", 0.2981, 0.7359, 0.766], ["H", "2i", 0.3248, 0.9176, 0.8652], ["H", "2i", 0.3858, 0.9202, 0.3035], ["H", "2i", 0.414, 0.5013, 0.1979], ["H", "2i", 0.3784, 0.6173, 0.4694], ["H", "2i", 0.463, 0.5018, 0.3653], ["H", "2i", 0.4381, 0.6362, 0.0149], ["Mn", "1a", 0, 0, 0], ["C", "2i", 0.0692, 0.4261, 0.7], ["C", "2i", 0.0571, 0.7968, 0.4137], ["C", "2i", 0.1348, 0.6234, 0.2638], ["C", "2i", 0.1674, 0.7749, 0.8186], ["C", "2i", 0.2149, 0.697, 0.3451], ["C", "2i", 0.2671, 0.8896, 0.1822], ["C", "2i", 0.2658, 0.47, 0.2235], ["C", "2i", 0.3005, 0.2599, 0.9662], ["C", "2i", 0.315, 0.0452, 0.1031], ["C", "2i", 0.3348, 0.5569, 0.4128], ["C", "2i", 0.4549, 0.2708, 0.0109], ["P", "1f", 0.5, 0, 0.5], ["O", "2i", 0.0848, 0.7798, 0.0861], ["O", "2i", 0.1891, 0.9306, 0.8533], ["F", "2i", 0.3499, 0.0904, 0.421], ["F", "2i", 0.3496, 0.8607, 0.5671], ["F", "2i", 0.4081, 0.1385, 0.5762]], "relaxed_in": "r²SCAN+rVV10", "starting_structure": "a measured one from the Crystallography Open Database"}, "ground_state": {"method": "r²SCAN+rVV10", "program": "our DFT code", "energy_above_hull_meV_per_atom": 227, "magnetic_order": "ferromagnetic", "kind_of_order_is_decided_in_this_method": false}, "notes_on_the_results": {"notes": ["A run for this analysis departs from the ground state's: a moment differs by 2.00 μB and the gap between the same k-points is 0.81 eV in place of 1.73. So one of the two isn't converged, or they are in different states. For that reason its figures, which follow, don't count as the crystal's values. Filled states per atom, of the shells that this analysis covers, with their centre, and in brackets their mean energies around the 10% and the 90% mark: N 2p, 3.4 electrons at −5.98 eV (−10.61 to −2.01); H 1s, 0.6 electrons at −6.00 eV (−9.56 to −4.01); Mn 3d, 5.2 electrons at −2.59 eV (−6.12 to −0.11); C 2p, 2.8 electrons at −5.96 eV (−9.48 to −3.03); P 3p, 0.8 electrons at −9.27 eV (−9.32 to −9.07); O 2p, 4.5 electrons at −5.30 eV (−9.05 to −2.24); F 2p, 5.4 electrons at −6.03 eV (−8.95 to −4.18). Energies are from the valence-band top, and states are counted down to −12 eV. A shell may have gaps between its marks, and a little weight in a distant band can pull either one far out.", "A run for this analysis departs from the ground state's: a moment differs by 2.00 μB and the gap between the same k-points is 0.81 eV in place of 1.73. So one of the two isn't converged, or they are in different states. For that reason its figures, which follow, don't count as the crystal's values. States within 0.3 eV of the valence-band top: 83% Mn 3d, 8% C 2p and 8% N 2p. The highest filled state itself is 80% Mn 3d, 9% C 2p and 9% N 2p. States within 0.3 eV of the conduction-band bottom: 69% Mn 3d, 18% O 2p, 3% N 2p, 3% C 2p, 1% H 1s and 6% in other orbitals. The lowest empty state itself is 69% Mn 3d, 17% O 2p, 3% N 2p, 3% C 2p, 1% H 1s and 6% in other orbitals. The analysis covers only N 2p, H 1s, Mn 3d, C 2p, P 3p, O 2p and F 2p, so any other shell, such as the s of Mn, counts among the other orbitals, however large its part. The other spin's edge lies 0.33 eV below the top and 0.31 eV above the bottom. The top and the bottom have the same spin.", "The remaining notes are on the crystal's structure and ground state.", "Its volume ends 8% smaller than in the measured structure from which it began. The calculation leaves out thermal and zero-point expansion.", "The magnetic order is undecided, since the lowest states are too close to rank with confidence. The spins lie 7.2 Å or more apart and hardly couple, so they would be paramagnetic at all but the lowest temperatures."]}, "run_times": {"this_property": ["Our DFT code, r²SCAN+rVV10 single point with density of states, 2 runs (80 atoms, 320-point k-mesh for the density of states, spin-polarised): 14 min (48 k-points) and 16 min (75 k-points) on 16 vCPUs (Intel Xeon)."]}}